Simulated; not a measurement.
{"formula": "SrFe2(SO3)4", "space_group": "P2/m", "property": "lattice thermal conductivity", "of": {"temperature_K": 300}, "method": {"name": "the phonons' Boltzmann equation with three-phonon, four-phonon and isotope scattering but none by spins, and wave-like tunnelling between branches, on forces from r²SCAN+U", "program": "The DFT code, phono3py 4.13 and FourPhonon 1.3, with our own scripts for the force constants", "known_error": "In our test of r²SCAN near 300 K on 44 crystals that are bonded in three dimensions, it lay typically 13% above single crystals' measured values and 50% above polycrystals', and one in ten was off by a factor of 2. None of those was a metal or a magnet, or held hydrogen."}, "notes": ["The crystal is taken as perfectly ordered, and any mixing of its elements on one kind of site, as in a solid solution, would usually lower the conductivity, and greatly if their masses differ widely.", "The conductivity is a mean over directions, for the perfect lattice as it is at 0 K, whether or not that survives to this temperature.", "The force constants were fitted to the forces in 38 randomly displaced supercells, with Born charges found by perturbation theory with PBEsol+U, on the crystal as relaxed in that, with a U of 3.5 eV on Fe.", "The strongest bonds set the cubic forces' share, which says little of a loosely held atom.", "The carriers' medians are weighted by the heat that each mode carries, and that of the free path needn't be the product of the other two. These medians follow whichever modes still carry the heat, so more scattering can raise them.", "Branches are counted from the lowest at each wavevector.", "The phonons' mesh has 441 wavevectors, and a listed mode's share of the heat is that of all its equivalent wavevectors together. The modes nearest Γ also stand for the longer waves that the mesh misses, so their shares, and those of the lowest frequencies, depend on the mesh.", "Tunnelling between branches is in the conductivity, and is left out of the shares of the heat and of the medians.", "An element's sites are numbered in the order in which the structure lists them.", "The heat capacity and the diffusivity too are the vibrations' alone.", "Wavevectors q are in the reciprocal axes of the conventional cell.", "The remaining notes are on the crystal's structure and ground state.", "In our tests on oxides, the gap in r²SCAN with a U missed measured ones by 0.5 eV on average, and was about as often too wide as too narrow.", "r²SCAN+U can choose the wrong magnetic order, or give one to a crystal that really has none."], "structure": {"cell": {"a": 7.029, "b": 5.217, "c": 7.137, "beta": 91.8}, "sites": [["Sr", "1a", 0, 0, 0], ["Fe", "1c", 0, 0, 0.5], ["Fe", "1e", 0.5, 0.5, 0], ["S", "2m", 0.3942, 0, 0.7779], ["S", "2n", 0.2012, 0.5, 0.3702], ["O", "2m", 0.2664, 0, 0.6024], ["O", "2n", 0.3671, 0.5, 0.2411], ["O", "4o", 0.077, 0.2665, 0.3049], ["O", "4o", 0.3193, 0.2274, 0.8967]], "relaxed_in": "r²SCAN+U (U = 2.5 eV on Fe)", "starting_structure": "a calculated one from the Open Quantum Materials Database"}, "values": {"conductivity_W_per_m_K": 3.3, "conductivity_by_axis_W_per_m_K": {"a": 2.7, "b": 4.7, "c": 2.6}, "isotopically_pure_conductivity_W_per_m_K": 3.3, "conductivity_in_100_nm_grains_W_per_m_K": 2.5, "conductivity_by_axis_within_one_100_nm_grain_W_per_m_K": {"a": 1.9, "b": 3.8, "c": 1.8}, "frequency_below_which_heat_is_carried_in_100_nm_grains_cm-1": {"50%": 66, "90%": 206}, "percent_of_heat_by_the_lowest_three_branches_in_100_nm_grains": 60, "lattice_thermal_diffusivity_mm2_per_s": 1.5, "isochoric_heat_capacity_MJ_per_m3_K": 2.14, "heat_carriers": {"median_free_path_nm": 25, "median_speed_km_per_s": 3.0, "median_lifetime_ps": 7.9, "percent_of_heat_capacity_that_carries_half_the_heat": 0.68}, "frequency_below_which_heat_is_carried_cm-1": {"50%": 55, "90%": 181}, "percent_of_heat_by_frequency_cm-1": {"0 to 50": 42, "50 to 100": 34, "100 to 150": 11, "150 to 200": 5, "200 to 250": 3, "250 to 300": 2, "over 300": 3}, "percent_of_heat_by_branch": {"1": 23, "2": 27, "3": 20, "4": 2, "5": 3, "6": 4, "7 to 57": 21}, "modes_that_carry_the_most_heat": [{"branch": 3, "at": "q = (0, 1/9, 0)", "equivalent_wavevectors": 2, "frequency_cm-1": 52, "speed_km_per_s": 6.6, "lifetime_ps": 19, "percent_of_heat": 4.0}, {"branch": 2, "at": "q = (1/7, 0, 0)", "equivalent_wavevectors": 2, "frequency_cm-1": 20, "speed_km_per_s": 4.2, "lifetime_ps": 42, "percent_of_heat": 3.4}, {"branch": 2, "at": "q = (0, 0, 1/7)", "equivalent_wavevectors": 2, "frequency_cm-1": 20, "speed_km_per_s": 4.2, "lifetime_ps": 45, "percent_of_heat": 3.4}, {"branch": 3, "at": "q = (1/7, 1/9, 0)", "equivalent_wavevectors": 4, "frequency_cm-1": 58, "speed_km_per_s": 6.0, "lifetime_ps": 9.4, "percent_of_heat": 2.6}, {"branch": 3, "at": "q = (1/7, 0, 0)", "equivalent_wavevectors": 2, "frequency_cm-1": 35, "speed_km_per_s": 5.4, "lifetime_ps": 19, "percent_of_heat": 2.5}, {"branch": 3, "at": "q = (0, 0, 1/7)", "equivalent_wavevectors": 2, "frequency_cm-1": 33, "speed_km_per_s": 5.1, "lifetime_ps": 20, "percent_of_heat": 2.2}, {"branch": 2, "at": "q = (0, 1/9, 1/7)", "equivalent_wavevectors": 4, "frequency_cm-1": 34, "speed_km_per_s": 3.5, "lifetime_ps": 22, "percent_of_heat": 2.1}, {"branch": 3, "at": "q = (0, 1/9, 1/7)", "equivalent_wavevectors": 4, "frequency_cm-1": 57, "speed_km_per_s": 5.4, "lifetime_ps": 8.6, "percent_of_heat": 1.9}], "heat_capacity_weighted_anharmonic_linewidth_percent_of_frequency": 2.7, "cubic_forces_at_classical_thermal_displacements_percent_of_harmonic": 15, "four_phonon_percent_of_heat_carrying_phonons_scattering": 13, "tunnelling_percent_of_conductivity": 11}, "ground_state": {"method": "r²SCAN+U", "program": "dft", "energy_above_hull_meV_per_atom": 158, "magnetic_order": "antiferromagnetic"}, "notes_on_the_results": {"notes": ["The forces are those of the antiferromagnetic state that was calculated, at 0 K. Its spins then have less symmetry than the crystal, so the fit averages the force constants over their domains, and misses the harmonic forces by 0.3%. Heat that the spins carry is left out, and so is their scattering of phonons. That scattering would lower the lattice's part, above all where the spins are disordered. In our test at 300 K, MnF₂, MnO and MnTe, and NiO and Fe₂O₃ with a U, came out at 0.7 to 1.4 times their measured conductivities, but Cr₂O₃ at 3.4 times.", "The conductivity would be 15% higher without four-phonon scattering, and unchanged in the relaxation-time approximation.", "Our own correction for the longest sound waves, which phono3py's mesh samples poorly, gives 14% of the conductivity.", "The grains' walls are taken to scatter every phonon. The conductivity in grains includes 0.36 W/(m K) of tunnelling, which was calculated again with the walls' scattering added to the modes' widths. The values by axis within one grain include tunnelling.", "Tunnelling isn't calculated again for the mean values without four-phonon scattering and with one isotope of each element, but is held at 0.36 W/(m K).", "By the fitted force constants, the lowest optical mode at Γ is 87 cm⁻¹, moving the atoms mostly along b, with 60% of its kinetic energy on Sr, 19% on O and 14% on S (13% on S1); and the lowest mode of the waves that double the cell, at q = (0, 0, 1/2), is 46 cm⁻¹, with 32% of its kinetic energy on Sr, 30% on O (15% on O4), 25% on S (16% on S1) and 13% on Fe (13% on Fe2). A mode can be low because its atoms are heavy, so these shares needn't show which atom is held most loosely.", "A separate calculation of its harmonic spectrum, by frozen waves, found no imaginary mode at its own wavevectors."]}, "run_times": {"this_property": ["Drawing of randomly displaced supercells: 2 s on 4 vCPUs (AMD EPYC).", "r²SCAN+U single point, 42 runs (spin-polarised): from 36 s (114 atoms, 4 k-points) to 5.0 min (190 atoms, 9 k-points) on 16 vCPUs (Intel Xeon), summing to 60 min.", "PBEsol+U single point, 2 runs (38 atoms, spin-polarised): 37 s (24 k-points) and 45 s (90 k-points) on 16 vCPUs (Intel Xeon).", "PBEsol+U relaxation (38 atoms, 24 k-points, spin-polarised, 6 steps): 41 s on 16 vCPUs (Intel Xeon).", "PBEsol+U single point with band energies, 3 runs (38 atoms, 90 k-points, spin-polarised): from 76 s (bands at 15 k-points) to 2.2 min (bands at 77 k-points) on 16 vCPUs (Intel Xeon), summing to 5.2 min.", "PBEsol+U DFPT permittivity and Born charges with their ground state (38 atoms, 36 k-points, further k-points of its own for the field's response, spin-polarised): 1.9 min on 16 vCPUs (Intel Xeon).", "phono3py and FourPhonon, phonon Boltzmann transport with three-phonon scattering and randomly sampled four-phonon processes, after a fit of force constants to given forces (19 atoms, 441 three-phonon q-points): 7.7 min on 16 vCPUs (Intel Xeon).", "Together these used 21 vCPU-hours."]}}